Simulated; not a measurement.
{"formula": "CaRhSn", "space_group": "P4/nmm", "property": "electric field gradients and quadrupole couplings", "method": {"name": "r²SCAN", "program": "dft", "known_error": "In our tests on 74 crystals, 83 quadrupole couplings of various elements lay typically 10% from the measured ones, and within 25% four times in five, though small ones can be far off."}, "notes": ["The gradients are for atoms at rest. Vzz is the tensor's principal value of largest size. A coupling is the size of eQVzz/h, for the isotope's tabulated quadrupole moment Q (Stone, IAEA, INDC(NDS)-0833, 2021).", "Spin–orbit coupling is left out, which can move the gradients at and beside Sn. In our tests it moved some heavy elements' by next to nothing, and Bi's in Bi₂Se₃ by over half."], "caution": "Some of these results are doubtful; see the notes after them.", "structure": {"origin_choice": 2, "cell": {"a": 4.447, "c": 7.047}, "sites": [["Ca", "2c", 0.25, 0.25, 0.3089], ["Rh", "2a", 0.75, 0.25, 0], ["Sn", "2c", 0.25, 0.25, 0.7901]], "relaxed_in": "r²SCAN", "starting_structure": "a calculated one from the Alexandria database"}, "values": {"sites": {"Ca": {"Vzz_1e21_V_per_m2": -0.59, "asymmetry": 0.0, "Vzz_axis": "along c (towards a neighbouring Sn)", "isotope": "43Ca", "quadrupole_coupling_size_MHz": 0.582, "highest_NQR_line_MHz": 0.125}, "Rh": {"Vzz_1e21_V_per_m2": -0.74, "asymmetry": 0.0}, "Sn": {"Vzz_1e21_V_per_m2": -3.58, "asymmetry": 0.0}}}, "ground_state": {"method": "r²SCAN", "program": "dft", "energy_above_hull_meV_per_atom": 18, "magnetic_order": "none"}, "notes_on_the_results": {"notes": ["At Rh and Sn, a coarser mesh of k-points may change the gradient by up to a quarter, or by 0.04 × 10²¹ V/m² where it is small.", "The remaining notes are on the crystal's structure and ground state.", "The crystal lies 18 meV per atom above another structure of this formula, one from OQMD in space group Pnma."]}, "run_times": {"this_property": ["r²SCAN single point with electric field gradients (6 atoms, 2,704 k-points): 11 s on 16 vCPUs (AMD EPYC).", "r²SCAN single point with electric field gradients (6 atoms, 1,372 k-points): 17 s on 4 vCPUs (AMD EPYC).", "Together these used 4.1 vCPU-minutes."]}}